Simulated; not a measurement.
{"formula": "Ba2TmNbO6", "space_group": "Fm-3m", "property": "point defect", "of": {"defect": "Nb vacancy"}, "method": {"name": "DD-RSH-CAM supercell at one k-point, with the atoms held where r²SCAN left them after a search in PBEsol, and corrected for its size", "program": "VASP 6.6.1, with our DFT code for the band gap and the permittivities, and pydefect 0.10.1 for the correction"}, "notes": ["Only the nearest neighbours are listed, so longer bonds may be left out.", "The remaining notes are on the crystal's structure and ground state.", "Tm is calculated as trivalent, with its 4f electrons held in the core, so their moment and levels are left out. Its PAW file is pslibrary's, regenerated with an added f projector that was set by agreement with VASP.", "Tm's empty 4f level may really lie below the conduction band, and narrow the gap.", "The gap in r²SCAN is usually too narrow, unless a real 4f level lies inside it."], "caution": "Some of these results are doubtful; see the notes after them.", "structure": {"cell": {"a": 8.396}, "sites": [["Ba", "8c", 0.25, 0.25, 0.25], ["Tm", "4a", 0, 0, 0], ["Nb", "4b", 0.5, 0.5, 0.5], ["O", "24e", 0.2622, 0, 0]], "relaxed_in": "r²SCAN", "starting_structure": "a calculated one from the Materials Project"}, "values": {"host_band_gap_eV": 5.62, "stable_charges": null, "transition_levels": [{"charges": "+3/-1", "above_valence_band_eV": 2.43, "below_conduction_band_eV": 3.2}, {"charges": "-1/-5", "above_valence_band_eV": null, "below_conduction_band_eV": null}]}, "ground_state": {"method": "r²SCAN", "program": "our DFT code", "energy_above_hull_meV_per_atom": 0, "magnetic_order_without_4f_moments": "none"}, "notes_on_the_results": {"notes": ["Charges from +3 to −5 were calculated, in a supercell of 60 atoms whose images lie 10.3 Å apart. There, at one mean-value k-point, away from Γ, VASP relaxed 69 defect structures with PBEsol, and then, with r²SCAN, the best at each charge that the defect held. A relaxation stops, often at its first step in the second functional, once it is predicted to gain under 4 meV more in the first or 8 meV in the second, and that gain is counted. One that runs out of steps may have up to 50 meV left. The size correction (after Kumagai and Oba) uses a static permittivity of 45.", "VASP then ran DD-RSH-CAM on nine of the defect's structures and on the perfect cell, with the atoms held. Those are the states that were stable in r²SCAN or might become so, and the hybrid hasn't tested any other charge. The valence-band top is the perfect cell's highest level, moved by r²SCAN's step from its k-point to the true top, and the gap of 5.6 eV is DD-RSH-CAM's by our DFT code. The 4f electrons of Tm are held in the core, so any band edge, level or trapping that they would bring is left out. DD-RSH-CAM's share of exact exchange falls from 100% at short range to 22% at long range, which is the inverse of the crystal's electronic permittivity, and is half way between at 0.3 Å. Where a band edge is made of d levels whose shell isn't full, DD-RSH-CAM's gap can be far too wide: by 1 to 3 eV in the monoxides from MnO to NiO (Liu et al., 2020, J. Phys.: Condens. Matter 32, 015502). In our tests it is 0.7 eV too wide in TiO₂, whose shell is empty, and in LiCoO₂, whose cobalt has no moment, it is 6.5 eV where HSE06 gives 4.2.", "A hybrid can put a charge's structures and spins in another order than r²SCAN does, and tends to favour bonds between anions. So any other one that r²SCAN had relaxed was to be repeated too, if by r²SCAN's differences of energy it would come within 0.2 eV of being stable in DD-RSH-CAM, or within 0.8 eV where it has more such bonds than r²SCAN's choice. None came so near.", "The level (+3/−1) lies 2.43 eV above the valence-band top and 3.20 eV below the conduction-band bottom. It takes more than one electron at once (negative U), and there the charge +2 lies 0.40 eV higher, +1 lies 0.32 eV higher and 0 lies 0.45 eV higher.", "At a charge of −5, its 6 nearest O (at first 2.00 Å away) move about 0.2 Å outwards. At a charge of −1, one O atom nearby moves 1.7 Å towards the site, and then has 2 O at 1.48 Å. At a charge of +3, one O atom nearby moves 1.6 Å, and then has 2 O at 1.46 Å, while one other O atom moves 1.6 Å, and 6 atoms have between them formed 4 O–O bonds of 1.46 Å.", "At a charge of −2, DD-RSH-CAM leaves a force of 2.5 eV/Å, net of any in the perfect cell, on an atom of a localised state that misses being stable by 0.21 eV, so that state might gain up to some tenths of an eV by relaxing.", "At a charge of −3 or above, the vacancy's holes can bond the anions around it in many ways. So further starting structures brought those anions together, or moved one towards the empty site. The most promising new structures, if any, were also relaxed in r²SCAN, and count where it finds them clearly lower. A still lower one isn't ruled out. At a charge of −5 the correction for the cell's size is 2.7 eV. It takes the charge as a point, and hasn't been tested here at so high a charge, so what rests on that state is less sure than usual. Not every starting structure settled in the search for a distortion that traps a hole at a charge of −5, so a lower state at a charge of −4 may have been missed.", "Another form of this crystal is 1 meV per atom lower, so this one may be unstable to a distortion that this supercell can't hold.", "Separate calculations, on this crystal or similar ones, suggest that, at a charge of 0, −1, −2, −3, −4 or −5, the vacancy may have a lower structure than this search found, in which an atom of another element has left its own site for the empty one. So the values that this is estimated to change most aren't given, and others may be off by some tenths of an eV. The other values and notes are for the structures that were found, which may persist behind a barrier that wasn't calculated."], "on_the_method": {"known_error": "This sort of defect wasn't checked systematically, but donors' levels deeper than 0.1 eV were 0.4 eV from measured ones on average, and anion vacancies' 0.2 eV."}}, "run_times": {"this_property": ["Our DFT code, r²SCAN DFPT permittivity and Born charges with their ground state (10 atoms, 4×4×4 k-mesh, 4×4×4 k-mesh for the field's response in a reduced basis, 8×8×8 k-mesh for the sum of the electric susceptibility): 90 s on 4 vCPUs (AMD EPYC).", "Our DFT code, RPA@r²SCAN dielectric matrix at one q-point with its ground state (10 atoms, 4 k-points, 1,328 empty bands, 150 eV screening cutoff): 17 s on 16 vCPUs (Intel Xeon).", "Our DFT code, DD-RSH-CAM single point (10 atoms, 4×4×4 k-mesh): 15 s on 16 vCPUs (AMD EPYC).", "Our DFT code, r²SCAN single point (10 atoms, 4×4×4 k-mesh): 6 s on 4 vCPUs (AMD EPYC).", "Our DFT code, HSE06 single point (10 atoms, 4×4×4 k-mesh): 11 s on 16 vCPUs (AMD EPYC).", "Our DFT code, r²SCAN single point with band energies (10 atoms, 5×5×5 k-mesh, bands at 4 k-points): 5 s on 4 vCPUs (AMD EPYC).", "Our DFT code, r²SCAN DFPT Γ-point phonons, permittivity and Born charges with their ground state (10 atoms, 4×4×4 k-mesh, 4×4×4 k-mesh for the field's response in a reduced basis, 8×8×8 k-mesh for the sum of the electric susceptibility): 3.4 min on 4 vCPUs (AMD EPYC).", "pydefect, finite-size charge corrections, 94 runs: 2 to 5 s each on 4 vCPUs, summing to 3.5 min.", "Its runs, timed or not, include those on the perfect crystal, and the semilocal search for the defect's structures."]}}